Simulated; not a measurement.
{"formula": "KLi2CuI4", "space_group": "I-42m", "property": "refractive index and optical absorption", "method": {"name": "r²SCAN+rVV10 by independent particles, moved to HSE06's gap, without excitons, local fields, phonons or spin–orbit coupling", "program": "dft", "known_error": "In our tests on 54 crystals with direct gaps over 1.2 eV, it missed the refractive index measured below the gap by 3% on average, while Abbe numbers were about a quarter too high, and absorption near the edge was often only half the measured."}, "notes": ["The onsets rest on HSE06's gap, which is too narrow in such halides, and leave out excitons, which lower a real edge and so take back part of that error. In our tests on five, that gap lay from 1.5 eV under the measured edge of absorption to 0.3 above it.", "The remaining notes are on the crystal's structure and ground state.", "r²SCAN binds monovalent Cu in halides too weakly against divalent Cu and the metal, by 0.3 to 0.5 eV for each Cu atom in our tests against measurement. So it makes the real CuCl, CuBr and CuI unstable, and halides with less Cu too stable.", "r²SCAN+rVV10 puts Cu's and Ag's filled d levels too high, so such a compound's gap is typically 1 to 2 eV too narrow, and can close."], "caution": "Some of these results are doubtful; see the notes after them.", "structure": {"cell": {"a": 7.547, "c": 9.005}, "sites": [["K", "2a", 0, 0, 0], ["Li", "4d", 0, 0.5, 0.25], ["Cu", "2b", 0, 0, 0.5], ["I", "8i", 0.2038, 0.2038, 0.342]], "relaxed_in": "r²SCAN+rVV10", "starting_structure": "a calculated one from the Alexandria database"}, "values": {"refractive_index_at_long_wavelengths": 1.92, "electronic_permittivity": 3.68, "refractive_index_at_589_nm": 1.97, "refractive_index_at_589_nm_by_polarisation": {"across c": 1.99, "along c": 1.94}, "birefringence_at_long_wavelengths": 0.05, "birefringence_at_589_nm": 0.055, "abbe_number": 24, "onset_of_direct_absorption_at_1_per_μm_eV": 4.11, "onset_above_band_gap_eV": 0.04, "onset_of_direct_absorption_at_10_per_μm_eV": 4.74, "direct_absorption_at_589_nm_per_μm": 0, "efficiency_of_an_ideal_solar_cell_0.5_μm_thick_by_direct_absorption_percent": 0.0}, "ground_state": {"method": "r²SCAN+rVV10", "program": "dft", "energy_above_hull_meV_per_atom": 52, "magnetic_order": "none"}, "notes_on_the_results": {"notes": ["Every transition is moved up by 0.91 eV, which makes the least direct gap 4.08 eV, as in HSE06. That is also its band gap.", "The transition across r²SCAN+rVV10's least direct gap, at Γ, is allowed: its Kane energy 2|p|²/m is 2.74 eV, as a mean over polarisations (2.6 across c and 3.0 along c). That is summed over the 3 transitions within about 0.03 eV of the lowest.", "The polarisations' onsets lie close together: their spread, from where one reaches 1 per μm to where all do, is 0.02 eV.", "Up to 11 eV, the mean ε₂, smoothed by 0.1 eV, has peaks of 2.1 at 4.9 eV, 2.4 at 5.6 eV, 7.4 at 7.2 eV and 7.5 at 7.8 eV.", "Spin–orbit coupling, which is left out, narrows the least direct gap by 0.22 eV, and may move the onsets by as much."]}, "run_times": {"this_property": ["HSE06 single point with band energies (8 atoms, 3×3×3 k-mesh, bands at 5 k-points): 20 s on 16 vCPUs (Intel Xeon).", "r²SCAN+rVV10 single point with independent-particle optics (8 atoms, 75 k-points, 96 bands, k·p interpolation between the k-points): 53 s on 4 vCPUs (Intel Xeon).", "r²SCAN+rVV10 single point with independent-particle optics (8 atoms, 75 k-points, 1 k-point for the optics, 19 empty bands): 31 s on 4 vCPUs (Intel Xeon).", "Together these used 11 vCPU-minutes."]}}